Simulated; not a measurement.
{"formula": "CrI2Br", "space_group": "C2/m", "property": "relaxed structure and formation energy", "method": {"name": "r²SCAN+U+rVV10 (U = 1 eV on Cr)", "program": "dft", "known_error": "On oxides and halides with a U in our tests, it missed measured formation enthalpies by 0.03 eV per atom and volumes by 2% on average. Its competing phases and elements may have used any of our builds. Put on one zero, their energies agreed within 0.13 meV per atom in nine of ten, but about one magnetic run in fifty ended in another state."}, "notes": ["The values with spin–orbit coupling rest on a further run, with no atom moved and the spins started along c. All the others leave it out.", "The hull is built from a list of measured and predicted phases of these elements, in the same method. Most of those were relaxed by a learned potential and then loosely by DFT, which in a few left the potential's cell as it was.", "The energies of the metals with a U, and of O₂, F₂ and Cl₂, each have a shift that is fitted to measured formation enthalpies.", "The formation energy is relative to Cr's fitted energy, solid I₂ and solid Br₂.", "Our list of phases has no other structure of this formula, so none was compared.", "In our tests on five chlorides and bromides, the gap in r²SCAN with a U was up to 1.5 eV too narrow.", "r²SCAN+U+rVV10 can choose the wrong magnetic order, or give one to a crystal that really has none."], "structure": {"cell": {"a": 6.848, "b": 11.48, "c": 6.944, "beta": 108.26}, "sites": [["Cr", "4g", 0, 0.1612, 0], ["I", "8j", 0.2516, 0.1741, 0.7632], ["Br", "4i", 0.2078, 0, 0.2202]], "relaxed_in": "r²SCAN+U+rVV10 (U = 1 eV on Cr)", "before_relaxation": {"source": "a calculated one from the Open Quantum Materials Database", "space_group": "C2/m", "cell": {"a": 6.901, "b": 11.547, "c": 7.07, "beta": 108.74}, "sites": [["Cr", "4g", 0, 0.1614, 0], ["I", "8j", 0.248, 0.1764, 0.7681], ["Br", "4i", 0.2059, 0, 0.2166]]}}, "values": {"formation_energy_eV_per_atom": -0.701, "energy_above_hull_meV_per_atom": 9, "band_gap_eV": 1.05, "gap_is_direct": false, "least_direct_gap_eV": 1.23, "density_g_per_cm3": 4.94, "volume_Å3_per_atom": 32.4, "magnetic_order": "ferromagnetic", "kind_of_order_is_decided_in_this_method": true, "net_moment_μB_per_formula_unit": 3.0, "formation_energy_with_spin_orbit_eV_per_atom": -0.691, "band_gap_with_spin_orbit_eV": 0.98, "dimensions_of_bonding": 2, "is_polar": false, "nearest_neighbours_Å": {"Cr–Br": 2.53, "Cr–I": 2.72}, "neighbours": {"Cr": "2 Br at 2.53 Å and 4 I (2 at 2.72 and 2 at 2.73 Å) [CrBr₂I₄ octahedron, angles 86 to 94°]", "I": "2 Cr at 2.72 and 2.73 Å (94° apart)", "Br": "2 Cr at 2.53 Å (94° apart)"}, "shortest_distances_of_other_pairs_Å": {"Cr–Cr": 3.7}, "lowest_mixture_of_other_formulas": [{"formula": "CrI3", "space_group": "P3_112", "share_of_atoms": 0.667, "formation_energy_eV_per_atom": -0.566, "structure_is_from": "the Materials Project"}, {"formula": "CrBr3", "space_group": "R-3", "share_of_atoms": 0.333, "formation_energy_eV_per_atom": -0.996, "structure_is_from": "the Materials Project"}], "energy_above_that_mixture_meV_per_atom": 9}, "notes_on_the_results": {"notes": ["DFT reaches this structure both by itself and after a learned potential has taken the relaxation's first steps. No distortion of lower symmetry was looked for, except any that an order of spins or orbitals brings, so the crystal may be unstable against one.", "Through its 4 I and 2 Br, Cr shares edges with 3 Cr.", "The strongest bonds, judged by their lengths, form layers, and the shortest contact between those is I–I at 4.04 Å.", "Occupations of the d shells' natural orbitals, out of 1 for each spin, with U = 1 eV on Cr: Cr, majority 0.99 × 3, 0.52, 0.47 and minority 0.25, 0.24, 0.07 × 2, 0.06.", "The band gap is indirect, from the zone-boundary point k = (0, 1, 0) to a point near k = (0.1, 0.98, 0.39). Both edges of the gap belong to the majority spin. The least direct gap within one spin lies at a point near k = (0.25, 1, −0.28). Here k is in the reciprocal axes of the conventional cell."]}, "run_times": {"relaxation_and_ground_state": ["The learned potential PET-OMat, first guess at the structure, which DFT may not use (8 atoms): 8 s on 4 vCPUs (Intel Xeon).", "r²SCAN+U+rVV10 single point, 15 runs (spin-polarised): from 11 s (8 atoms, 36 k-points, light settings) to 30 s (16 atoms, 12 k-points, light settings) on 4 vCPUs (Intel Xeon), summing to 4.9 min.", "r²SCAN+U+rVV10 single point, 5 runs (spin-polarised, light settings): from 5 s to 14 s (both of those: 16 atoms, 18 k-points) on 16 vCPUs, summing to 41 s.", "r²SCAN+U+rVV10 relaxation, 6 runs (spin-polarised): from 10 s (8 atoms, 3×3×3 k-mesh, 4 steps) to 60 s (8 atoms, 160 k-points, 4 steps) on 16 vCPUs (Intel Xeon), summing to 2.9 min.", "r²SCAN+U+rVV10 single point with band energies, 3 runs (8 atoms, 192 k-points, spin-polarised): from 10 s (bands at 32 k-points) to 27 s (bands at 68 k-points) on 16 vCPUs, summing to 62 s.", "r²SCAN+U+rVV10 single point with band energies (8 atoms, 3×3×3 k-mesh, bands at 16 k-points, spin-polarised): 27 s on 4 vCPUs (Intel Xeon).", "r²SCAN+U+rVV10+SOC single point with band energies (8 atoms, 3×3×3 k-mesh, bands at 16 k-points): 17 s on 16 vCPUs (Intel Xeon).", "Together these used 1.7 vCPU-hours."]}}